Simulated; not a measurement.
{"formula": "Rh7Al", "space_group": "Fm-3m", "property": "orbital make-up of the electronic states", "method": {"name": "r²SCAN, with Löwdin's projections of the states", "program": "our DFT code", "known_error": "In our tests on 61 crystals, our DFT code and VASP agreed within 0.05 eV on a centre and 1 point on a share nine times in ten, but another choice of orbitals often changes a share by 10 to 60% of itself, and typically moves a centre by 0.1 eV, or by 0.3 for an early metal's d and 0.7 for a metal's p."}, "notes": ["Our DFT code projects the states on free atoms' orbitals, made orthogonal by Löwdin's method, and our own script averages over energy, so counts and shares are approximate.", "A shell's centre is the mean energy of the middle 80% of its filled states, over all its element's atoms, and its marks are the means around their 10% and 90% points. Its count includes its share of the bonds, so a formally empty shell has one too.", "Energies are from the Fermi level, and states are counted down to −12 eV, or −17 for Al 3p. A shell may have gaps between its marks, so its centre is a mean and needn't be a level. Weight in a distant band can pull a mark far out, and the centre too.", "Densities of states are of both spins, and are converged to about 5%, except beside narrow peaks and in dips. Those at the Fermi level are averaged over about 0.1 eV, so beside a steep edge they take in its tail.", "The rest of the states lies in shells that aren't named, such as most elements' outer s, or in no orbital, as between the atoms. Most metals' empty p shells aren't projected on, so their neighbours' counts and shares take in part of that weight."], "values": {"filled_shells": {"Rh 4d": {"electrons_per_atom": 8.2, "centre_eV": -2.98, "lower_mark_eV": -5.4, "upper_mark_eV": -0.7}, "Al 3p": {"electrons_per_atom": 2.1, "centre_eV": -4.02, "lower_mark_eV": -5.9, "upper_mark_eV": -1.4}}, "states_at_the_fermi_level_per_eV_per_atom": 0.88, "mean_states_per_eV_per_atom_in_ranges_from_the_fermi_level": {"−1.5 to 0 eV": 1.3, "−0.3 to 0 eV": 0.94, "0 to 0.3 eV": 0.93, "0 to 1.5 eV": 0.85}, "shares_at_the_fermi_level_percent": {"Rh 4d": 92, "Al 3p": 1, "the rest": 7}, "states_at_the_fermi_level_per_eV_per_atom_of_its_element": {"Rh 4d": 0.93, "Al 3p": 0.1}}, "structure": {"cell": {"a": 7.59}, "sites": [["Rh", "4a", 0, 0, 0], ["Rh", "24d", 0, 0.25, 0.25], ["Al", "4b", 0.5, 0.5, 0.5]], "relaxed_in": "r²SCAN", "starting_structure": "a calculated one from the Alexandria database"}, "ground_state": {"method": "r²SCAN", "program": "our DFT code", "energy_above_hull_meV_per_atom": 8, "magnetic_order": "none"}, "notes_on_the_results": {"notes": ["Within 1.5 eV of the Fermi level the density of states, per eV and atom and averaged over about 0.1 eV, is highest (1.70) at −1.40 eV. It stays above half of that from −2.18 to +0.88 eV, which reaches beyond those 1.5 eV. Within 1.5 eV of the Fermi level it is lowest (0.28) at the upper end of that range."]}, "run_times": {"this_property": ["Our DFT code, r²SCAN single point with density of states (8 atoms, 8×8×8 k-mesh, 15×15×15 k-mesh for the density of states): 20 s on 4 vCPUs (AMD EPYC)."]}}